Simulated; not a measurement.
{"formula": "Sr2Ir3Al9", "space_group": "Cmcm", "property": "Mössbauer parameters", "of": {"nucleus": "193Ir"}, "method": {"name": "r²SCAN", "program": "dft", "known_error": "These runs use's own PAW data, which differ from the ground state's."}, "notes": ["Spin–orbit coupling is left out, which can move the gradients at and beside Ir. In our tests it moved some heavy elements' by next to nothing, and Bi's in Bi₂Se₃ by over half."], "caution": "Some of these results are doubtful; see the notes after them.", "values": {"sites": {"Ir1": {"isomer_shift_mm_per_s": 0.42, "quadrupole_splitting_mm_per_s": -0.34, "Vzz_1e21_V_per_m2": -2.02, "asymmetry": 0.78, "Vzz_axis": "at 40° to its shortest bond (to Al)"}, "Ir2": {"isomer_shift_mm_per_s": 0.43, "quadrupole_splitting_mm_per_s": 0.6, "Vzz_1e21_V_per_m2": 3.91, "asymmetry": 0.1, "Vzz_axis": "towards a neighbouring Al"}}, "mean_isomer_shift_mm_per_s": 0.42}, "structure": {"cell": {"a": 13.148, "b": 7.753, "c": 9.725}, "sites": [["Sr", "8g", 0.1524, 0.1806, 0.25], ["Ir", "4a", 0, 0, 0], ["Ir", "8e", 0.3325, 0, 0], ["Al", "4c", 0, 0.8729, 0.25], ["Al", "8f", 0, 0.3309, -0.0005], ["Al", "8g", 0.1119, 0.5779, 0.25], ["Al", "16h", 0.1701, 0.1621, 0.5703]], "relaxed_in": "r²SCAN", "starting_structure": "a guess, made by putting other elements into another crystal's structure, and relaxing or resizing it with learned potentials"}, "ground_state": {"method": "r²SCAN", "program": "dft", "energy_above_hull_meV_per_atom": 0, "magnetic_order": "none"}, "notes_on_the_results": {"notes": ["The parameters are for atoms at rest. Velocities are for the γ ray of 73 keV. The splitting has the sign of eQVzz, for the ground level's tabulated quadrupole moment Q of +751 mb (Stone, IAEA, INDC(NDS)-0833, 2021). A site's number counts its element's sites in the structure's order.", "At Ir1, a coarser mesh of k-points changes the quadrupole splitting by 0.07 mm/s.", "At Ir2, a coarser mesh of k-points changes the quadrupole splitting by 0.07 mm/s.", "By Löwdin's projections in the DFT code, Ir1's d orbitals hold 8.16 electrons, and dxy + dx²−y² − (dxz + dyz)/2 − dz² is +0.09, with z along the axis of Vzz; Ir2's d orbitals hold 8.16 electrons, and dxy + dx²−y² − (dxz + dyz)/2 − dz² is +0.02, with z along the axis of Vzz. These counts move charge from anions to cations, so they compare only between sites with like neighbours, and to about 0.03 electron. A positive imbalance makes Vzz more positive, but uneven p orbitals, which aren't counted, often outweigh it.", "The isomer shift is against Ir metal, from the density at the nucleus by a straight line that is fitted to the measured shifts of 7 sites. So few sites make the known error itself unsure, and five of them are complex ions, which we calculated in salts of our own choice."]}, "run_times": {"this_property": ["r²SCAN single point with electric field gradients (28 atoms, 192 k-points): 79 s on 4 vCPUs (Intel Xeon).", "r²SCAN single point with electric field gradients on a coarser k-mesh as a check (28 atoms, 128 k-points): 38 s on 4 vCPUs (Intel Xeon).", "r²SCAN single point (28 atoms, 180 k-points): 21 s on 16 vCPUs (AMD EPYC).", "Together these used 13 vCPU-minutes."]}}